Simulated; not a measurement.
{"formula": "NaPb2PuBr8", "space_group": "P-1", "property": "effective masses", "method": {"name": "r²SCAN+rVV10 without spin–orbit coupling or phonons, as the bare bands' conductivity masses, averaged over each edge's carriers at 300 K", "program": "The DFT code and BoltzTraP2 26.3.1"}, "notes": ["A carrier's mass is the harmonic mean over directions.", "The distance to the next band is the least at one k-point, among the states within 0.1 eV of the edge.", "A density-of-states mass is that of one band with both spins which would hold as many carriers.", "The moments are held in their order, which a real crystal may have lost at 300 K. Another order, even of nearly the same energy, can halve or double a heavy mass.", "Values are capped at 50 mₑ. A heavier mass is only rough, and the interpolation's noise can make it far too light.", "In reality an actinide's 5f bands are much changed by spin–orbit coupling and by correlation, which are left out, so the figures for any edge that is made of them are only a rough guide.", "Coordinates of k are in the reciprocal axes of the conventional cell.", "The remaining notes are on the crystal's structure and ground state.", "A partly filled 5f shell has several states in r²SCAN, and a calculation can end in one that is up to 0.1 eV per atom above the lowest, with another gap and another ranking of the magnetic orders.", "r²SCAN puts the filled 5f levels of plutonium too high and the empty ones too low, so the real gap may be much wider than r²SCAN's, as it was by 1.5 to 2 eV in our tests of three dioxides.", "With spin–orbit coupling a gap in r²SCAN+rVV10 is usually too narrow, so it needn't be nearer the real one than the gap without.", "r²SCAN+rVV10 can choose the wrong magnetic order, or give one to a crystal that really has none."], "caution": "Some of these results are doubtful; see the notes after them.", "structure": {"cell": {"a": 6.66, "b": 7.053, "c": 8.81, "alpha": 90.18, "beta": 89.73, "gamma": 89.61}, "sites": [["Na", "1a", 0, 0, 0], ["Pb", "2i", 0.4988, 0.4996, 0.2404], ["Pu", "1b", 0, 0, 0.5], ["Br", "2i", 0.2445, 0.8584, 0.2548], ["Br", "2i", 0.2445, 0.8554, 0.7443], ["Br", "2i", 0.2329, 0.3411, 0.5014], ["Br", "2i", 0.2462, 0.3451, -0.0004]], "relaxed_in": "r²SCAN+rVV10", "starting_structure": "a calculated one from the Alexandria database"}, "values": {"electron_mass_mₑ": 12, "electron_masses_by_direction_mₑ": {"along [1−10]": 4.8, "at 2° from [110]": 30, "along c": "over 50"}, "electron_density_of_states_mass_mₑ": 9.1, "effective_density_of_conduction_states_at_300_K_per_cm3": 6.9e+20, "conduction_bottom_at": "zone-boundary point k = (0.5, 0.5, 0.5)", "distance_to_the_next_conduction_band_of_its_spin_eV": 0.01, "distance_to_the_conduction_bottom_of_the_other_spin_eV": 1.56, "hole_mass_mₑ": "over 50", "hole_masses_by_direction_mₑ": {"at 28° from [1−11]": "over 50", "at 21° from b": "over 50", "at 12° from [10−1]": "over 50"}, "hole_density_of_states_mass_mₑ": 20, "effective_density_of_valence_states_at_300_K_per_cm3": 2.2e+21, "valence_top_at": "zone-boundary point k = (0, 0.5, −0.5)", "distance_to_the_next_valence_band_of_its_spin_eV": 0.15, "distance_to_the_valence_top_of_the_other_spin_eV": 0.96}, "ground_state": {"method": "r²SCAN+rVV10", "program": "dft", "energy_above_hull_meV_per_atom": 46, "magnetic_order": "ferromagnetic", "kind_of_order_is_decided_in_this_method": false}, "notes_on_the_results": {"notes": ["Electrons, whose edge lies at the zone-boundary point k = (0.5, 0.5, 0.5): 4.76 mₑ along [1−10], 30.3 at 2° from [110] and 150 along c, with a harmonic mean of 12.0. Their density-of-states mass, that of one band with both spins which would hold as many carriers as all their valleys do, is 9.11 mₑ. At the edge's own wavevector, the next band of its spin lies 0.08 eV higher. Among the states within 0.1 eV of the edge, that vertical distance falls to about 0.01 eV. The other spin's edge lies about 1.56 eV higher.", "The valence band comes within 0.02 eV of its top at the zone-boundary point k = (0.5, 0.5, 0.5) too.", "Holes, whose edge lies at the zone-boundary point k = (0, 0.5, −0.5): 6600 mₑ at 28° from [1−11], 12000 at 21° from b and 18000 at 12° from [10−1], with a harmonic mean of 10000. Their band comes within 0.02 eV of that edge at the zone-boundary point k = (0.5, 0.5, 0.5), where the gap counts as direct. Their density-of-states mass, that of one band with both spins which would hold as many carriers as all their valleys do, is 20.0 mₑ. At the edge's own wavevector, the next band of its spin lies 0.24 eV lower. Among the states within 0.1 eV of the edge, that vertical distance falls to about 0.15 eV. The other spin's edge lies about 0.96 eV lower.", "HSE06 puts the valence top at Γ, so the holes' masses may differ from these.", "The gap of these bands, 1.06 eV, is well under HSE06's, 3.18, so their edges may be other states than the real ones, or have other shapes.", "The remaining notes are on the crystal's structure and ground state.", "The crystal's structure is within 0.1 Å of space group P2/m.", "The ground state's moments on plutonium are the spins alone, without the orbital moments that spin–orbit coupling brings. The real moments on plutonium, and their order, may be quite different, or they may vanish.", "The magnetic order is undecided, since the lowest states are too close to rank with confidence."], "on_the_method": {"known_error": "We have no test on magnets or on bands as narrow as its electrons' and holes', whose masses depend strongly on the functional, and whose real carriers often hop as small polarons."}}, "run_times": {"this_property": ["r²SCAN+rVV10 single point with band energies, 4 runs (12 atoms, 108 k-points, spin-polarised): from 3.2 min (bands at 320 k-points) to 7.0 min (bands at 71 k-points) on 16 vCPUs, summing to 22 min.", "BoltzTraP2, band interpolation and Boltzmann transport (12 atoms, 5 bands, 339 irreducible k-points): 2 s on 4 vCPUs (AMD EPYC).", "Together these used 5.9 vCPU-hours."]}}